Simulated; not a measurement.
{"formula": "InUBr5", "space_group": "C2/c", "property": "refractive index and optical absorption", "method": {"name": "r²SCAN+U by independent particles, moved to HSE06's gap, without excitons, local fields, phonons or spin–orbit coupling", "program": "dft", "known_error": "We have no test on magnets, and in our tests on 54 other crystals with direct gaps over 1.2 eV, it missed the refractive index measured below the gap by 3% on average."}, "notes": ["In a magnet one shift for all transitions is crude, and those within an ion's own shell, which colour many such crystals, are missing. With uranium, spin–orbit coupling could lower the edge by anything from almost nothing to about 1.2 eV, and no value from this spectrum is corrected for that. If p, d or f levels of uranium form a band edge, spin–orbit coupling mixes them, which can brighten a weak or forbidden transition, though not one that parity forbids, and can shrink the spread between polarisations. r²SCAN+U misplaces the f levels of uranium, so the transitions from or to them are unreliable.", "Spin–orbit coupling, which is left out, splits a partly filled f shell, and may change the gap and this spectrum markedly.", "The onsets share the error of HSE06's gap. We have no test on such magnets, and in our tests on four magnetic dioxides of actinides HSE06 missed the measured gap by 0.3 eV on average.", "Coordinates of k are in the reciprocal axes of the conventional cell.", "The remaining notes are on the crystal's structure and ground state.", "The ground state's moments on uranium are the spins alone, without the orbital moments that spin–orbit coupling brings. The real moments on uranium, and their order, may be quite different, or they may vanish.", "In our tests on UO₂, CeO₂ and CeF₃, the gap in r²SCAN+U was about 1 to 3 eV too narrow (against the measured gaps in Chen and Kaltsoyannis, J. Phys. Chem. C 126, 11426, 2022; Lukens et al., Chemical Science, 2023; and Itoh et al., Journal of Luminescence, 2009).", "With spin–orbit coupling a gap in r²SCAN+U is usually too narrow, so it needn't be nearer the real one than the gap without.", "r²SCAN+U can choose the wrong magnetic order, or give one to a crystal that really has none."], "caution": "The crystal's structure or ground state is in some doubt; see the notes after the results.", "structure": {"cell": {"a": 12.489, "b": 8.604, "c": 11.266, "beta": 113.59}, "sites": [["In", "4e", 0, 0.4765, 0.25], ["U", "4a", 0, 0, 0], ["Br", "4e", 0, 0.0827, 0.25], ["Br", "8f", 0.0882, 0.295, 1.0019], ["Br", "8f", 0.2196, 0.1169, 0.6261]], "relaxed_in": "r²SCAN+U (U = 1 eV on uranium)", "starting_structure": "a calculated one from the Alexandria database"}, "values": {"refractive_index_at_long_wavelengths": 1.94, "electronic_permittivity": 3.76, "refractive_index_at_589_nm": 2.03, "refractive_index_at_589_nm_by_polarisation": {"at 11° from c": 1.94, "along b": 2.05, "at 35° from a": 2.1}, "birefringence_at_long_wavelengths": 0.12, "birefringence_at_589_nm": 0.157, "abbe_number": null, "onset_of_direct_absorption_at_1_per_μm_eV": 2.72, "onset_above_band_gap_eV": 0.09, "onset_of_direct_absorption_at_10_per_μm_eV": 3.9, "direct_absorption_at_589_nm_per_μm": 0, "efficiency_of_an_ideal_solar_cell_0.5_μm_thick_by_direct_absorption_percent": 8.1}, "ground_state": {"method": "r²SCAN+U", "program": "dft", "energy_above_hull_meV_per_atom": 102, "magnetic_order": "antiferromagnetic", "kind_of_order_is_decided_in_this_method": false}, "notes_on_the_results": {"notes": ["Every transition is moved up by 1.04 eV, which makes the least direct gap 2.63 eV, as in HSE06. That is also its band gap.", "The transition across r²SCAN+U's least direct gap, at the zone-boundary point k = (1, 0, 0), is forbidden or nearly so: its Kane energy 2|p|²/m is under 0.01 eV. The first transition at that point whose mean Kane energy is 1 eV or more lies 2.48 eV higher.", "Some polarisation reaches 1 per μm at 2.69 eV, and at 2.93 eV all of them do, a spread of 0.24 eV. The first polarisation lies along b and the last at 37° from a, 90° apart.", "Up to 10 eV, the mean ε₂, smoothed by 0.1 eV, has peaks of 0.92 at 3.2 eV, 1.5 at 4.0 eV, 4.1 at 5.3 eV and 5.3 at 6.6 eV.", "The mean index rises by 0.0964 from 656 to 486 nm, for an Abbe number of 10.7, which doesn't count, since the crystal absorbs at or near those wavelengths.", "The mean indices, the absorption, its onsets and the efficiency are from n and k averaged over the three principal polarisations, whose permittivities are the eigenvalues of the complex tensor. The electronic permittivity is the mean of those eigenvalues in the static limit, and so needn't be the mean index squared.", "Sunlight (AM1.5G) offers 4.7 mA/cm² above the band gap of 2.63 eV, of which a film 500 nm thick on a mirror, with no reflection at its front, absorbs 3.8. With only the radiative loss of a perfect absorber with that gap, a film's efficiency would be 8.1%.", "The remaining notes are on the crystal's structure and ground state.", "The magnetic order is undecided, since the lowest states are too close to rank with confidence.", "The gap depends on the order: in r²SCAN+U and on the same k-points, another state, with a net moment of 2.0 μB per formula unit, has a gap that is 0.12 eV narrower."]}, "run_times": {"this_property": ["HSE06 single point with band energies (14 atoms, 16 k-points, bands at 3 k-points, spin-polarised): 31 min on 16 vCPUs (Intel Xeon).", "HSE06 single point with band energies (14 atoms, 16 k-points, bands at 4 k-points, spin-polarised): 21 min on 32 vCPUs (Intel Xeon).", "PBEsol+U single point, 2 runs (14 atoms, 9 k-points, spin-polarised): 21 s to 4.5 min each on 4 vCPUs (Intel Xeon).", "PBEsol+U search for the lowest filling of the orbitals (14 atoms, 9 k-points, spin-polarised, light settings): 5.5 min on 4 vCPUs (Intel Xeon).", "r²SCAN+U single point with independent-particle optics, 2 runs (14 atoms, 75 k-points, spin-polarised): 3.4 min (1 k-point for the optics, 55 empty bands) and 22 min (117 empty bands, k·p interpolation between the k-points) on 16 vCPUs (Intel Xeon).", "Together these used 27 vCPU-hours."]}}